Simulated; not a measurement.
{"formula": "Mg6InGa3", "space_group": "P2_1/m", "property": "relaxed structure and formation energy", "method": {"name": "r²SCAN", "program": "dft", "known_error": "On alloys and other crystals with few anions or none in our tests, it missed measured formation enthalpies by 0.05 eV per atom and volumes by 1.5% on average. Its competing phases and elements may have used any of our builds. Put on one zero, their energies agreed within 0.13 meV per atom in nine of ten, but about one magnetic run in fifty ended in another state."}, "notes": ["DFT took every step of the relaxation. No distortion of lower symmetry was looked for, except any that an order of spins or orbitals brings, so the crystal may be unstable against one.", "The hull is built from a list of measured and predicted phases of these elements, in the same method. Most of those were relaxed by a learned potential and then loosely by DFT, which in a few left the potential's cell as it was.", "The states at the Fermi level are averaged over about 0.1 eV.", "A label such as Mg1 counts that element's sites, in the structure's order.", "The formation energy is relative to hcp Mg, tetragonal In and α-Ga.", "Our list of phases has no other structure of this formula, so none was compared."], "values": {"formation_energy_eV_per_atom": -0.111, "energy_above_hull_meV_per_atom": 47, "cohesive_energy_eV_per_atom": 2.23, "band_gap_eV": 0.0, "states_at_fermi_level_per_eV_per_atom": 0.36, "unenhanced_sommerfeld_coefficient_mJ_per_K2_per_mol_of_atoms": 0.84, "density_g_per_cm3": 3.89, "volume_Å3_per_atom": 20.04, "magnetic_order": "none", "dimensions_of_bonding": 3, "is_polar": false, "nearest_neighbours_Å": {"Mg–Ga": 2.85, "Mg–In": 3.07}, "neighbours": {"Mg1": "7 Ga at 2.89 to 3.11 Å and 5 Mg (2 at 3.04, 2 at 3.09 and 1 at 3.12 Å) [cuboctahedron]", "Mg2 and Mg5": "4 Ga at 2.89 to 3.03 Å, 5 Mg at 3.06 to 3.23 Å and 3 In at 3.17 to 3.23 Å [cuboctahedron]", "Mg3": "2 Ga at 2.98 Å, 8 Mg at 3.05 to 3.23 Å and 2 In at 3.07 Å [cuboctahedron]", "Mg4": "4 Ga (1 at 2.86, 1 at 2.99 and 2 at 3.03 Å), 7 Mg at 3.05 to 3.14 Å and 1 In at 3.10 Å [cuboctahedron]", "Mg6": "5 Ga at 2.85 to 3.01 Å, 6 Mg (2 at 3.09, 2 at 3.12 and 2 at 3.19 Å) and 1 In at 3.18 Å [cuboctahedron]", "In": "10 Mg at 3.07 to 3.23 Å and 2 In at 3.12 Å [cuboctahedron]", "Ga1 and Ga3": "8 Mg at 2.85 to 3.03 Å and 4 Ga at 3.03 to 3.30 Å [cuboctahedron]", "Ga2": "10 Mg at 2.98 to 3.11 Å and 2 Ga at 3.03 Å [cuboctahedron]"}, "lowest_mixture_of_other_formulas": [{"formula": "Mg6In2Ga", "space_group": "P-62m", "share_of_atoms": 0.45, "formation_energy_eV_per_atom": -0.145, "structure_is_from": "Alexandria"}, {"formula": "MgGa", "space_group": "Cmcm", "share_of_atoms": 0.4, "formation_energy_eV_per_atom": -0.173, "structure_is_by_analogy": true}, {"formula": "Mg2Ga", "space_group": "P-62c", "share_of_atoms": 0.15, "formation_energy_eV_per_atom": -0.154, "structure_is_from": "the Materials Project"}], "energy_above_that_mixture_meV_per_atom": 47}, "structure": {"cell": {"a": 9.473, "b": 4.368, "c": 9.691, "beta": 92.03}, "sites": [["Mg", "2e", 0.0328, 0.25, 0.3965], ["Mg", "2e", 0.2303, 0.25, 0.9802], ["Mg", "2e", 0.3412, 0.25, 0.2943], ["Mg", "2e", 0.4451, 0.25, 0.5957], ["Mg", "2e", 0.6702, 0.25, 0.2171], ["Mg", "2e", 0.8739, 0.25, 0.8063], ["In", "2e", 0.5554, 0.25, 0.9004], ["Ga", "2e", 0.1568, 0.25, 0.6738], ["Ga", "2e", 0.7472, 0.25, 0.5178], ["Ga", "2e", 0.9548, 0.25, 0.0998]], "relaxed_in": "r²SCAN", "before_relaxation": {"source": "a calculated one from the Alexandria database", "space_group": "P2_1/m", "cell": {"a": 9.371, "b": 4.523, "c": 9.763, "beta": 92.33}, "sites": [["Mg", "2e", 0.0337, 0.25, 0.3974], ["Mg", "2e", 0.2298, 0.25, 0.9787], ["Mg", "2e", 0.3416, 0.25, 0.2917], ["Mg", "2e", 0.4448, 0.25, 0.5947], ["Mg", "2e", 0.671, 0.25, 0.2189], ["Mg", "2e", 0.8732, 0.25, 0.8079], ["In", "2e", 0.5559, 0.25, 0.9013], ["Ga", "2e", 0.154, 0.25, 0.6771], ["Ga", "2e", 0.7483, 0.25, 0.5194], ["Ga", "2e", 0.9548, 0.25, 0.102]]}}, "notes_on_the_results": {"notes": ["The relaxed crystal is itself among the listed phases, one from Alexandria.", "No moments survive from a start with parallel spins."]}, "run_times": {"relaxation_and_ground_state": ["The learned potential PET-MAD, first guess at the structure, which DFT may not use (20 atoms): 15 s on 4 vCPUs (Intel Xeon).", "r²SCAN single point, 8 runs (20 atoms): from 11 s (80 k-points, light settings) to 95 s (210 k-points) on 4 vCPUs, summing to 5.4 min.", "r²SCAN relaxation, 2 runs (20 atoms): 20 s (40 k-points, 5 steps) and 89 s (100 k-points, 8 steps) on 4 vCPUs (Intel Xeon).", "r²SCAN relaxation (20 atoms, 90 k-points, 4 steps): 3 s on one H100 GPU.", "r²SCAN relaxation, 2 runs (20 atoms): 34 s (210 k-points, 6 steps) and 37 s (216 k-points, 5 steps) on 16 vCPUs (AMD EPYC).", "r²SCAN single point with band energies (20 atoms, 108 k-points, bands at 179 k-points): 18 s on 16 vCPUs (AMD EPYC).", "Together these used 54 vCPU-minutes and 3 s of an H100."]}}